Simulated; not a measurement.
{"formula": "ZrGeTe4", "space_group": "Cmc2_1", "property": "relaxed structure and ground state", "method": {"name": "MS2", "program": "VASP 6.6.1", "in_general": "The crystal is relaxed with density functional theory in VASP, a plane-wave PAW code, using MS2, a meta-GGA functional, with spin. DFT starts from a learned potential's guess (PET-MAD or PET-OMat) where that lies near the starting structure, and from the starting structure too where the guess goes far. A few collinear magnetic orders are tried wherever a moment survives, and the relaxation keeps the starting symmetry unless such an order lowers it. All this is at 0 K, for perfectly ordered crystals, without zero-point energy, spin–orbit coupling, a Hubbard U or long-range dispersion forces. VASP gives the energies, forces and stresses, and our own optimiser moves the atoms and the cell, with the stress corrected for the finite cutoff. In our tests, runs on one structure settled in states up to 0.17 eV per atom apart, and volumes were up to 8% too small.", "caveats": ["Spin–orbit coupling, which is left out, may narrow or close this gap. In our tests on 257 tellurides, pooled over methods from PBE and r²SCAN to hybrids and G₀W₀, it took 0.2 eV off the gap in the median, and up to 0.6."]}, "values": {"volume_Å3_per_atom": 29.71, "density_g_per_cm3": 6.28, "formation_energy_eV_per_atom": -0.563, "band_gap_eV": 0.38, "least_direct_gap_eV": 0.51, "magnetic_order": "none"}, "structure": {"cell": {"a": 3.984, "b": 16.317, "c": 10.969}, "sites": [["Zr", "4a", 0, 0.153, 0], ["Ge", "4a", 0, 0.2712, 0.1888], ["Te", "4a", 0, 0.122, 0.7257], ["Te", "4a", 0, 0.2225, 0.4232], ["Te", "4a", 0, 0.3968, 0.6879], ["Te", "4a", 0, 0.4794, 0.4691]], "relaxed_in": "MS2", "starting_structure": "a measured one from the Crystallography Open Database", "before_relaxation": {"space_group": "Cmc2_1", "cell": {"a": 3.979, "b": 15.93, "c": 10.996}, "sites": [["Zr", "4a", 0, 0.1516, 0], ["Ge", "4a", 0, 0.2722, 0.1904], ["Te", "4a", 0, 0.1187, 0.7267], ["Te", "4a", 0, 0.221, 0.4236], ["Te", "4a", 0, 0.4, 0.6875], ["Te", "4a", 0, 0.4846, 0.4709]]}}, "measured": ["Measured at 150 K: a = 3.979 Å, b = 15.930 Å and c = 10.996 Å (Lee et al., Acta Crystallographica E, 2007; COD 2215468). The relaxed volume is 2.3% larger. In the measured cell, the relaxed fractional coordinates put every atom within 0.09 Å of its measured place."], "notes_on_the_results": {"notes": ["Relaxed ZrGeTe₄: space group Cmc2_1, 12 atoms in the primitive cell, 29.71 Å³ per atom, 6.28 g/cm³", "Neighbours: Zr has 1 Ge at 2.83 Å and 7 Te at 2.96 to 3.05 Å. Ge has 5 Te (2 at 2.68, 1 at 2.69 and 2 at 3.39 Å) and 1 Zr at 2.83 Å [2 more Te at 3.53 Å]. Te1 has 2 Ge at 2.68 Å (96° apart) and 1 Zr at 3.05 Å. Te2 has 1 Ge at 2.69 Å and 2 Zr at 2.97 Å. Te3 has 1 Te at 2.75 Å, 2 Zr at 2.98 Å and 2 Ge at 3.39 Å. Te4 has 1 Te at 2.75 Å and 2 Zr at 2.96 Å. The shortest Zr–Zr distance is 3.98 Å and Ge–Ge 3.98 Å.", "The strongest bonds, judged by their lengths, form layers, and the shortest contact between those is Te–Te at 3.69 Å.", "DFT ends in this structure both from the starting structure and from a learned potential's guess.", "Formation energy: −0.563 eV per atom, from hcp Zr (space group P6_3/mmc), Ge (space group Fd-3m) and trigonal Te (space group P3_121).", "Magnetism: no moments survive from a start with parallel spins.", "Band gap (MS2): 0.38 eV, indirect, from the zone-boundary point k = (0, 1, 0) to the zone-boundary point k = (0, 0, 0.5). The least direct gap is 0.51 eV, at the zone-boundary point k = (0, 1, 0). Spin–orbit coupling, which is left out, may narrow or close this gap. In our tests on 257 tellurides, pooled over methods from PBE and r²SCAN to hybrids and G₀W₀, it took 0.2 eV off the gap in the median, and up to 0.6. Here k is in the reciprocal axes of the conventional cell."]}, "run_times": {"this_calculation": ["VASP, MS2 single point, 2 runs (12 atoms, 20 k-points, spin-polarised, light settings): 5.4 to 6.4 min each on 4 vCPUs (AMD EPYC).", "VASP, MS2 single point, 2 runs (12 atoms, 80 k-points): 3.3 to 3.9 min each on 16 vCPUs (AMD EPYC).", "The learned potential PET-OMat, finite-difference Hessian to precondition DFT's relaxation, 3 runs (12 atoms): 10 to 11 s each on 4 vCPUs (AMD EPYC), summing to 31 s.", "VASP, MS2 relaxation, 3 runs (12 atoms): from 6.6 min (81 k-points, 3 steps) to 16 min (48 k-points, 5 steps) on 16 vCPUs, summing to 33 min.", "VASP, MS2 single point with band energies (12 atoms, 81 k-points, bands at 120 k-points): 11 min on 16 vCPUs (AMD EPYC).", "Together these used 14 vCPU-hours."]}}